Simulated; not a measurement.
{"formula": "Sb2Te3", "space_group": "P-3m1", "property": "lattice thermal conductivity", "of": {"temperature_K": 300}, "method": {"name": "the phonons' Boltzmann equation with three-phonon, four-phonon and isotope scattering, and wave-like tunnelling between branches, on forces from r²SCAN+rVV10", "program": "The DFT code, phono3py 4.13 and FourPhonon 1.3, with our own scripts for the force constants", "known_error": "In our test of r²SCAN+rVV10 near 300 K on 14 crystals of layers or chains, and none of molecules, it was typically a factor of 1.4 from the measured value, and mostly too high."}, "notes": ["The conductivity is a mean over directions, for the perfect lattice as it is at 0 K, whether or not that survives to this temperature.", "The force constants were fitted to the forces in 114 randomly displaced supercells, with Born charges found by perturbation theory with r²SCAN.", "Across weak bonds the value is the least sure: in three layered crystals, other random supercells moved it by 11 to 24%, and the ratio of the best direction to the worst by up to 37%.", "The strongest bonds set the cubic forces' share, which says little of a loosely held atom.", "The carriers' medians are weighted by the heat that each mode carries, and that of the free path needn't be the product of the other two. These medians follow whichever modes still carry the heat, so more scattering can raise them.", "The carriers' speed along a direction is only its part that way, and the figures that name no direction are of the mean.", "Branches are counted from the lowest at each wavevector.", "The phonons' mesh has 2,527 wavevectors, and a listed mode's share of the heat is that of all its equivalent wavevectors together. The modes nearest Γ also stand for the longer waves that the mesh misses, so their shares, and those of the lowest frequencies, depend on the mesh.", "Tunnelling between branches is in the conductivity, and is left out of the shares of the heat and of the medians.", "An element's sites are numbered in the order in which the structure lists them.", "Wavevectors q are in the reciprocal axes of the conventional cell.", "The values leave out spin–orbit coupling.", "The remaining notes are on the crystal's structure and ground state.", "Without spin–orbit coupling, a narrow gap in r²SCAN+rVV10 of a compound of Sb, Te, Hg or Tl can be too wide as well as too narrow.", "With spin–orbit coupling a gap in r²SCAN+rVV10 is usually too narrow, so it needn't be nearer the real one than the gap without."], "structure": {"cell": {"a": 4.267, "c": 10.584}, "sites": [["Sb", "2d", "1/3", "2/3", 0.1876], ["Te", "1a", 0, 0, 0], ["Te", "2d", "1/3", "2/3", 0.6514]], "relaxed_in": "r²SCAN+rVV10", "starting_structure": "a calculated one from the Open Quantum Materials Database"}, "values": {"conductivity_W_per_m_K": 1.6, "conductivity_by_axis_W_per_m_K": {"a": 2.1, "b": 2.1, "c": 0.57}, "isotopically_pure_conductivity_W_per_m_K": 1.6, "conductivity_in_100_nm_grains_W_per_m_K": 1.2, "conductivity_by_axis_within_one_100_nm_grain_W_per_m_K": {"a": 1.6, "b": 1.6, "c": 0.35}, "frequency_below_which_heat_is_carried_in_100_nm_grains_cm-1": {"50%": 38, "90%": 114}, "percent_of_heat_by_the_lowest_three_branches_in_100_nm_grains": 66, "lattice_thermal_diffusivity_mm2_per_s": 1.3, "isochoric_heat_capacity_MJ_per_m3_K": 1.22, "heat_carriers": {"median_free_path_nm": 18, "median_speed_km_per_s": 1.4, "median_lifetime_ps": 13, "percent_of_heat_capacity_that_carries_half_the_heat": 2.1}, "heat_carriers_along_the_best_direction": {"median_speed_km_per_s": 1.2, "median_lifetime_ps": 12, "percent_of_heat_capacity_that_carries_half_the_heat": 1.7}, "heat_carriers_along_the_worst_direction": {"median_speed_km_per_s": 1.0, "median_lifetime_ps": 49, "percent_of_heat_capacity_that_carries_half_the_heat": 0.13}, "frequency_below_which_heat_is_carried_cm-1": {"50%": 30, "90%": 100}, "percent_of_heat_by_frequency_cm-1": {"0 to 20": 33, "20 to 40": 31, "40 to 60": 13, "60 to 80": 7, "80 to 100": 6, "100 to 120": 3, "120 to 140": 5, "over 140": 2}, "percent_of_heat_by_branch": {"1": 25, "2": 26, "3": 23, "4": 3, "5": 3, "6": 3, "7 to 15": 17}, "modes_that_carry_the_most_heat": [{"branch": 3, "at": "q = (1/19, 0, 0)", "equivalent_wavevectors": 6, "frequency_cm-1": 15, "speed_km_per_s": 3.0, "lifetime_ps": 67, "percent_of_heat": 4.5}, {"branch": 2, "at": "q = (1/19, 0, 0)", "equivalent_wavevectors": 6, "frequency_cm-1": 8, "speed_km_per_s": 1.7, "lifetime_ps": 120, "percent_of_heat": 2.5}, {"branch": 3, "at": "q = (1/19, 0, 1/7)", "equivalent_wavevectors": 6, "frequency_cm-1": 17, "speed_km_per_s": 2.5, "lifetime_ps": 51, "percent_of_heat": 2.1}, {"branch": 3, "at": "q = (0, 1/19, 1/7)", "equivalent_wavevectors": 6, "frequency_cm-1": 18, "speed_km_per_s": 2.6, "lifetime_ps": 46, "percent_of_heat": 1.9}, {"branch": 1, "at": "q = (1/19, 0, 0)", "equivalent_wavevectors": 6, "frequency_cm-1": 7, "speed_km_per_s": 1.5, "lifetime_ps": 94, "percent_of_heat": 1.5}, {"branch": 3, "at": "q = (1/19, 1/19, 1/7)", "equivalent_wavevectors": 12, "frequency_cm-1": 26, "speed_km_per_s": 2.4, "lifetime_ps": 23, "percent_of_heat": 1.4}, {"branch": 1, "at": "q = (0, 1/19, 1/7)", "equivalent_wavevectors": 6, "frequency_cm-1": 9, "speed_km_per_s": 1.5, "lifetime_ps": 92, "percent_of_heat": 1.3}, {"branch": 2, "at": "q = (0, 1/19, 1/7)", "equivalent_wavevectors": 6, "frequency_cm-1": 10, "speed_km_per_s": 1.4, "lifetime_ps": 92, "percent_of_heat": 1.2}], "heat_capacity_weighted_anharmonic_linewidth_percent_of_frequency": 3.5, "cubic_forces_at_classical_thermal_displacements_percent_of_harmonic": 21, "four_phonon_percent_of_heat_carrying_phonons_scattering": 8, "tunnelling_percent_of_conductivity": 9}, "measured": ["Measured on Sb2Te3 (R-3m): thermal conductivity 0.024 W/(cm K) (298 K, lattice part).", "Measured on Sb2Te3 (R-3m): thermal conductivity 4 W/(m K) (in the basal plane, bulk, approximate).", "Measured on Sb2Te3 (R-3m): thermal conductivity 1.6 W/(m K) (single crystal, 2.1e+20 carriers per cm³, along c, 300 K, p-type).", "Measured on Sb2Te3 (R-3m): thermal conductivity 0.04 W/(cm K) (300 K).", "Measured on Sb2Te3 (R-3m): thermal conductivity 1 W/(m K) (along c, bulk, approximate).", "Measured on Sb2Te3 (R-3m): thermal conductivity 2.5 W/(m K)."], "ground_state": {"method": "r²SCAN+rVV10", "program": "dft", "energy_above_hull_meV_per_atom": 0, "magnetic_order": "none"}, "notes_on_the_results": {"notes": ["The conductivity would be 9% higher without four-phonon scattering, and 1% lower in the relaxation-time approximation.", "Our own correction for the longest sound waves, which phono3py's mesh samples poorly, gives 8% of the conductivity.", "The grains' walls are taken to scatter every phonon. The conductivity in grains includes 0.14 W/(m K) of tunnelling, which was calculated again with the walls' scattering added to the modes' widths. The values by axis within one grain include tunnelling.", "Tunnelling isn't calculated again for the mean values without four-phonon scattering and with one isotope of each element, but is held at 0.14 W/(m K).", "By the fitted force constants, the lowest optical mode at Γ is 48 cm⁻¹, moving the atoms mostly perpendicular to c, with 56% of its kinetic energy on Sb and 44% on Te (44% on Te2); and the lowest mode of the waves that double the cell, at A, is 14 cm⁻¹, moving the atoms mostly perpendicular to c, with 61% of its kinetic energy on Te (40% on Te2 and 21% on Te1) and 39% on Sb. Under 40 cm⁻¹ the fit can be off by tens of cm⁻¹, and can hide a weak instability. A mode can be low because its atoms are heavy, so these shares needn't show which atom is held most loosely.", "A separate calculation of its harmonic spectrum, by frozen waves, found no imaginary mode at its own wavevectors."]}, "run_times": {"this_property": ["Drawing of randomly displaced supercells: 1 s on 4 vCPUs (AMD EPYC).", "r²SCAN+rVV10 single point, 118 runs: from 11 s (20 atoms, 3×3×3 k-mesh) to 37 s (30 atoms, 36 k-points) on 16 vCPUs (AMD EPYC), summing to 48 min.", "r²SCAN DFPT permittivity and Born charges with their ground state (5 atoms, 243 k-points, 3,087-point k-mesh for the density and further k-points of its own for the field's response): 39 s on 16 vCPUs (AMD EPYC).", "phono3py and FourPhonon, phonon Boltzmann transport with three-phonon scattering and randomly sampled four-phonon processes, after a fit of force constants to given forces (5 atoms, 2,527 three-phonon q-points): 3.1 min on 16 vCPUs (AMD EPYC).", "Together these used 14 vCPU-hours."]}}